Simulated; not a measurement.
{"formula": "Ba2Cu2S3", "space_group": "C2/m", "property": "spin–orbit splittings at the band edges", "method": {"name": "r²SCAN with spin–orbit coupling", "program": "dft", "known_error": "In our tests on 11 semiconductors with no atom heavier than tellurium, r²SCAN's split-off energies were typically 5% under the measured ones (in Carrier and Wei, arXiv:cond-mat/0403409), while its gaps are usually too narrow, and its spin splittings have had only one test against measurement (Sakano et al., arXiv:1205.3005)."}, "notes": ["The bands, and so the gap, were made self-consistent with spin–orbit coupling, with no atom moved.", "The crystal has an inversion, which with time reversal keeps every level twofold, so no band's spins are split.", "Coordinates of k are in the reciprocal axes of the conventional cell.", "The remaining notes are on the crystal's structure and ground state.", "r²SCAN+rVV10 puts Cu's and Ag's filled d levels too high, so such a compound's gap is typically 0.6 to 1.1 eV too narrow, and can close."], "values": {"r²SCAN_gap_without_the_coupling_eV": 0.7, "r²SCAN_gap_with_the_coupling_eV": 0.68, "valence_top_at": "zone-boundary point k = (0, 0, 0.5)", "conduction_bottom_at": "near k = (0.99, 0.39, 0)", "valence_spin_splitting_meV": 0, "valence_spin_splitting_coefficient_α_eV_Å": 0, "conduction_spin_splitting_meV": 0, "conduction_spin_splitting_coefficient_α_eV_Å": 0}, "structure": {"cell": {"a": 13.72, "b": 4.12, "c": 6.376, "beta": 99.47}, "sites": [["Ba", "4i", 0.3552, 0, 0.7706], ["Cu", "4i", 0.1124, 0, 0.7707], ["S", "2a", 0, 0, 0], ["S", "4i", 0.3255, 0, 0.2758]], "relaxed_in": "r²SCAN+rVV10", "starting_structure": "a calculated one from the Alexandria database"}, "ground_state": {"method": "r²SCAN+rVV10", "program": "dft", "energy_above_hull_meV_per_atom": 83, "magnetic_order": "none"}, "notes_on_the_results": {"notes": ["Without the coupling, neither edge is a threefold level that lies clear of the other bands, so no split-off energy is given."]}, "run_times": {"this_property": ["r²SCAN single point, 2 runs (7 atoms): 9 s (72 k-points) and 14 s (225 k-points) on 4 vCPUs (AMD EPYC).", "r²SCAN single point with band energies (7 atoms, 128 k-points, bands at 227 k-points): 13 s on 16 vCPUs (AMD EPYC).", "r²SCAN single point with band energies, 2 runs (7 atoms, 128 k-points): 12 s (bands at 29 k-points) and 12 s (bands at 15 k-points) on 4 vCPUs (AMD EPYC).", "r²SCAN+SOC single point with band energies (7 atoms, 100 k-points, with a search for the band edges over many further k-points): 14 s on 16 vCPUs (AMD EPYC).", "Together these used 10 vCPU-minutes."]}}